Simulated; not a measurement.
{"formula": "ZnIn2Se2S2", "space_group": "P1", "property": "spin–orbit splittings at the band edges", "method": {"name": "r²SCAN with spin–orbit coupling", "program": "dft", "known_error": "In our tests on 11 semiconductors with no atom heavier than tellurium, r²SCAN's split-off energies were typically 5% under the measured ones (in Carrier and Wei, arXiv:cond-mat/0403409), while its gaps are usually too narrow, and its spin splittings have had only one test against measurement (Sakano et al., arXiv:1205.3005)."}, "notes": ["The bands, and so the gap, were made self-consistent with spin–orbit coupling, with no atom moved.", "Coordinates of k are in the reciprocal axes of the conventional cell.", "The remaining notes are on the crystal's structure and ground state.", "The gap in r²SCAN+rVV10 is typically 20 to 30% too narrow, by our tests."], "structure": {"cell": {"a": 5.554, "b": 5.603, "c": 6.878, "alpha": 113.34, "beta": 113.83, "gamma": 89.97}, "sites": [["Zn", "1a", 0, 0, 0], ["In", "1a", 0.5019, 0.4864, 0.0034], ["In", "1a", 0.7421, 0.2404, 0.5018], ["Se", "1a", 0.1322, 0.6447, 0.7328], ["Se", "1a", 0.9236, 0.8591, 0.2698], ["S", "1a", 0.3499, 0.3689, 0.2528], ["S", "1a", 0.6189, 0.0925, 0.7507]], "relaxed_in": "r²SCAN+rVV10", "starting_structure": "a calculated one from the Open Quantum Materials Database"}, "values": {"r²SCAN_gap_without_the_coupling_eV": 1.7, "r²SCAN_gap_with_the_coupling_eV": 1.66, "valence_top_at": "near k = (0, 0.02, 0)", "conduction_bottom_at": "Γ", "valence_split_off_energy_eV": 0.22, "valence_spin_splitting_meV": 10, "valence_spin_splitting_coefficient_α_eV_Å": 0.29, "conduction_spin_splitting_meV": 0, "conduction_spin_splitting_coefficient_α_eV_Å": 0.2}, "ground_state": {"method": "r²SCAN+rVV10", "program": "dft", "energy_above_hull_meV_per_atom": 18, "magnetic_order": "none"}, "notes_on_the_results": {"notes": ["Without the coupling, the valence edge at Γ has three levels within 232 meV. With it, the second pair of levels there lies 134 meV lower than the first, and the third 345 meV lower. That fits one threefold level which the crystal field has split, with a split-off energy of 220 meV, though the levels' orbitals weren't examined.", "Without the coupling, the conduction edge isn't a threefold level that lies clear of the other bands, so it gets no split-off energy.", "Spins at the valence edge: the band's two branches lie 9.8 meV apart. The edge lies 0.026 Å⁻¹ from Γ, where time reversal makes them meet, and 1.1 meV higher than the band there. Near Γ they part by 2αk, with a linear coefficient α of 0.29 eV Å roughly along [1 −2 1], 0.07 roughly along [0 2 3], and next to nothing at right angles to both. The edge's offset is partly in a direction with less splitting, and parts the levels only as 0.017 Å⁻¹ would at the largest α. The spins keep mostly to one axis, roughly along [2 3 3]. Their component along it makes up 98% of their squared length, with each direction of k weighted by its splitting squared. Rashba's pattern makes up 57% of the spins' squared length, with the same weights.", "Spins at the conduction edge: the band's two branches lie within 1 meV of each other. Near Γ they part by 2αk, with a linear coefficient α of 0.20 eV Å roughly along [3 −2 3], 0.16 roughly along [0 1 1], and next to nothing at right angles to both. The spins circle round the point at right angles to k, in Rashba's pattern. Their component along any one axis makes up at most 61% of their squared length, with each direction of k weighted by its splitting squared. Rashba's pattern makes up 95% of the spins' squared length, with the same weights."]}, "run_times": {"this_property": ["r²SCAN single point (7 atoms, 4×4×4 k-mesh): 13 s on 4 vCPUs (AMD EPYC).", "r²SCAN single point (7 atoms, 294 k-points): 16 s on 16 vCPUs (AMD EPYC).", "r²SCAN single point with band energies (7 atoms, 4×4×4 k-mesh, bands at 202 k-points): 14 s on 16 vCPUs (AMD EPYC).", "r²SCAN single point with band energies (7 atoms, 4×4×4 k-mesh, bands at 7 k-points): 12 s on 4 vCPUs (AMD EPYC).", "r²SCAN+SOC single point with band energies (7 atoms, 4×4×4 k-mesh, with a search for the band edges over many further k-points): 33 s on 16 vCPUs (AMD EPYC).", "Together these used 18 vCPU-minutes."]}}